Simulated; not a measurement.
{"formula": "Bi3InTe6", "space_group": "R3m", "property": "Seebeck coefficient against doping and temperature", "of": {"carriers": "holes"}, "method": {"name": "Boltzmann equation at a constant relaxation time, on r²SCAN's bands with spin–orbit coupling and without rVV10", "program": "The DFT code and BoltzTraP2 26.3.1", "known_error": "In our tests on six undoped semimetals at 300 K, it had the wrong sign in four, and missed the measured coefficients by 9 to 177 μV/K. In later tests with the DFT code on ScAs and WSi₂, whose bands overlap by over 1 eV, it had the right signs, and missed their small coefficients by up to 7 μV/K. In our tests on 18 doped crystals with gaps under 1 eV in r²SCAN, it missed 76 measured coefficients by 24 μV/K in the median, and nine in ten by under 100. Our checks add no k-points between the lines that a note describes, so a value can occasionally be off by several times what they show, above all where many bands cross near an edge, as in a supercell."}, "notes": ["The undoped values hang on the gap, and the coefficient above all on the assumption that electrons and holes have the same relaxation time.", "Each mass is that of one parabolic band with as many holes and the same conductivity or Seebeck coefficient. Those are of the holes alone, and count the undoped crystal's own among them.", "The values without an axis are for grains of all orientations side by side.", "While one sign of carrier conducts, the coefficient depends on how the relaxation time changes with energy, and not on its length. The second set of values has scattering in proportion to the density of states, which in doped crystals missed measurements by more, nearly always falling short, and sometimes had the wrong sign.", "Doping only moves the Fermi level in the static crystal's bands, which is crude at 10²¹ per cm³. Phonon drag and polarons are left out, and whether the crystal can be so doped or so heated isn't calculated.", "The remaining notes are on the crystal's structure and ground state.", "Without spin–orbit coupling, the gap in r²SCAN+rVV10 of a compound of Pb, Bi or Po can be far wider than the real one, as it is in PbTe and Bi₂Te₃.", "With spin–orbit coupling a gap in r²SCAN+rVV10 is usually too narrow, so it needn't be nearer the real one than the gap without."], "caution": "Some of these results are doubtful; see the notes after them.", "structure": {"cell": {"a": 4.355, "c": 62.169}, "sites": [["Bi", "3a", 0, 0, 0], ["Bi", "3a", 0, 0, 0.1032], ["Bi", "3a", 0, 0, 0.5028], ["In", "3a", 0, 0, 0.6027], ["Te", "3a", 0, 0, 0.1972], ["Te", "3a", 0, 0, 0.3001], ["Te", "3a", 0, 0, 0.4086], ["Te", "3a", 0, 0, 0.6944], ["Te", "3a", 0, 0, 0.8028], ["Te", "3a", 0, 0, 0.9127]], "relaxed_in": "r²SCAN+rVV10", "starting_structure": "a calculated one, made by putting other elements into a structure from the Materials Project or the Crystallography Open Database and relaxing it with the learned potential PET-OMat"}, "values": {"net_doping_per_cm3": [1e+18, 1e+19, 1e+20, 1e+21], "seebeck_coefficient_microvolt_per_K": {"300 K": [-23, 102, 82, 45], "600 K": [-56, -11, 137, 88], "900 K": [-74, -57, 95, 126]}, "seebeck_coefficient_with_scattering_by_density_of_states_microvolt_per_K": {"300 K": [-109, -27, -19, 16], "600 K": [-80, -84, -34, 8], "900 K": [-61, -64, -71, -6]}, "seebeck_coefficient_by_axis_microvolt_per_K": {"a": {"300 K": [-43, 94, 82, 39], "600 K": [-66, -24, 134, 78], "900 K": [-82, -66, 82, 114]}, "c": {"300 K": [144, 144, 82, null], "600 K": [40, 99, 155, null], "900 K": [-17, 11, null, null]}}, "conductivity_over_relaxation_time_1e18_per_ohm_m_s": {"300 K": [0.72, 0.91, 3.9, 20], "600 K": [2.0, 1.9, 3.5, 19], "900 K": [3.9, 3.8, 4.1, 19]}, "conductivity_over_relaxation_time_by_axis_1e18_per_ohm_m_s": {"a": {"300 K": [0.97, 1.1, 4.9, 25], "600 K": [2.7, 2.5, 4.5, 24], "900 K": [5.2, 5.0, 5.2, 22]}, "c": {"300 K": [0.23, 0.47, 1.9, null], "600 K": [0.53, 0.59, 1.7, null], "900 K": [1.3, 1.3, 1.9, null]}}, "undoped_seebeck_coefficient_microvolt_per_K": {"300 K": -43, "600 K": -61, "900 K": -76}, "undoped_seebeck_coefficient_with_scattering_by_density_of_states_microvolt_per_K": {"300 K": -112, "600 K": -79, "900 K": -61}, "undoped_seebeck_coefficient_by_axis_microvolt_per_K": {"a": {"300 K": -62, "600 K": -70, "900 K": -83}, "c": {"300 K": null, "600 K": 32, "900 K": -20}}, "undoped_conductivity_over_relaxation_time_1e18_per_ohm_m_s": {"300 K": 0.75, "600 K": 2.0, "900 K": 3.9}, "undoped_conductivity_over_relaxation_time_by_axis_1e18_per_ohm_m_s": {"a": {"300 K": 1.0, "600 K": 2.7, "900 K": 5.2}, "c": {"300 K": 0.22, "600 K": 0.53, "900 K": 1.3}}, "undoped_carriers_of_each_sign_per_cm3": {"300 K": 3.2e+18, "600 K": 1.3e+19, "900 K": 3.8e+19}, "fermi_level_below_the_valence_band_top_eV": {"300 K": [-0.02, 0.01, 0.12, 0.31], "600 K": [-0.05, -0.03, 0.08, 0.3], "900 K": [-0.07, -0.06, 0.03, 0.27]}, "conductivity_mass_in_electron_masses": {"300 K": [0.38, 0.41, 0.72, 1.4], "600 K": [0.65, 0.67, 0.85, 1.5], "900 K": [0.95, 0.96, 1.1, 1.5]}, "seebeck_mass_in_electron_masses": {"300 K": [0.42, 0.42, 0.62, 1.5], "600 K": [0.59, 0.6, 0.76, 1.5], "900 K": [0.89, 0.9, 0.99, 1.6]}, "highest_power_factor_over_relaxation_time_1e10_W_per_m_K2_s": {"300 K": 4.0, "600 K": null, "900 K": null}, "doping_at_that_power_factor_per_cm3": {"300 K": 1e+21, "600 K": null, "900 K": null}, "seebeck_coefficient_at_that_power_factor_microvolt_per_K": {"300 K": 45, "600 K": null, "900 K": null}, "with_a_coefficient_of_at_least_100_microvolt_per_K": {"highest_power_factor_over_relaxation_time_1e10_W_per_m_K2_s": {"300 K": 2.0, "600 K": null}, "doping_at_that_power_factor_per_cm3": {"300 K": 3e+19, "600 K": null}, "seebeck_coefficient_at_that_power_factor_microvolt_per_K": {"300 K": 101, "600 K": null}}, "gap_of_these_bands_eV": 0.02}, "ground_state": {"method": "r²SCAN+rVV10", "program": "dft", "energy_above_hull_meV_per_atom": 11, "magnetic_order": "none"}, "notes_on_the_results": {"notes": ["The undoped crystal's own electrons and holes change the coefficient by 10 μV/K or more up to 10¹⁹ per cm³ at 300 K, up to 10²⁰ at 600 K and up to 10²⁰ at 900 K, and the second set's often at heavier doping and lower temperature too. Those values, of which some even have their sign reversed, hang on the gap, and on giving electrons and holes the same relaxation time. r²SCAN usually makes a gap too narrow. HSE06 gives these bands a gap of 0.03 eV.", "The bands have a gap of 0.02 eV, against a gap of 0.29 eV without spin–orbit coupling. A narrow gap or an overlap can change much with the method, and these results with it.", "The sums count the calculated bands' states within 1.2 eV of the band edges, with BoltzTraP2's limit on the Fermi function's argument (fd._FD_XMAX) set to 60. For the second set, our script finds the mean squared velocity at each energy in bins of 0.005 meV, on up to eight randomly shifted k-meshes.", "BoltzTraP2 interpolated the bands from 894 k-points that symmetry leaves distinct, and misses further points near the edges by about 3 meV. The crystal's lattice planes lie up to 20.7 Å apart, so each k-point near a band edge was put on a line of 16 across the zone, at right angles to those planes. As a check, the sums were repeated with lines of half as many, and with a Fourier series that is smoother from one line to the next, and on a coarser mesh of the interpolated bands, each time with other random shifts. That changes the given tables of Seebeck coefficients and conductivities by 5% or less, with a coefficient's size taken as at least 86 μV/K and at most 500. Any that it changes by over 5%, or doesn't give, is null, as is an axis's coefficient wherever its conductivity is. So is any mass or power factor that rests on one, or itself changes by over 10%, or whose best doping isn't settled.", "The highest power factor is sought among the dopings of 10¹⁷ to 10²¹ per cm³ that give the coefficient the carriers' own sign, and leave the Fermi level within 0.5 eV of the gap. At 300 K it is still rising at one of those limits. At 300 K its coefficient is under 100 μV/K in size, so the carriers' own conduction of heat would leave a poor thermoelectric."]}, "run_times": {"this_property": ["r²SCAN single point, 2 runs (10 atoms): 8 s (49 k-points) and 16 s (169 k-points) on 4 vCPUs (Intel Xeon).", "r²SCAN single point with band energies (10 atoms, 100 k-points, bands at 59 k-points): 15 s on 16 vCPUs (AMD EPYC).", "r²SCAN single point with band energies (10 atoms, 100 k-points, bands at 26 k-points): 17 s on 4 vCPUs (Intel Xeon).", "r²SCAN+SOC single point with band energies, 8 runs (10 atoms, 64 k-points): from 43 s (bands at 41 k-points) to 6.9 min (bands at 190 k-points) on 16 vCPUs, summing to 21 min.", "BoltzTraP2, band interpolation and Boltzmann transport, 4 runs (10 atoms, 22 bands): from 68 s (454 irreducible k-points) to 1.7 min (894 irreducible k-points) on 4 vCPUs (AMD EPYC), summing to 5.8 min.", "Together these used 6.0 vCPU-hours."]}}